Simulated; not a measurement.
{"material": "amorphous B₅₂N₂₁H₁₇Si₁₀ at 1.729 g/cm³", "nominal_atomic_percent": {"B": 52.0, "H": 17.0, "N": 21.0, "Si": 10.0}, "how_its_cells_were_made": "Learned potentials (NEPs) cooled 6 melts of about 114 atoms (starting temperature 2800 to 3200 K) at 24 to 110 K/ps, at the stated density. Of several coolings of each, the amorphous one of lowest energy was annealed by the learned potential PET-MAD. The amorphous ones were 6 from NEP89. VASP, in r²SCAN+rVV10 without spin, then relaxed each glass's atoms at 0 K. Springs hindered gas molecules from forming while it was hot. The density is an input. So fast a quench leaves far more dangling bonds than a real film has, and the composition may really crystallise or unmix.", "cell": "Number 5 of 6. One cell's values scatter about the glass's.", "atoms_in_the_cell": {"B": 59, "H": 19, "N": 24, "Si": 11}, "structure": {"method": "A learned potential's quench, last relaxed in r²SCAN+rVV10 by our DFT code.", "cubic_cell_side_angstrom": 10.774, "positions_angstrom": {"B": [[7.08, 9.69, 0.13], [1.41, 9.13, 8.65], [1.15, 1.18, 3.61], [6.3, 10.55, 2.8], [9.98, 6.82, 1.94], [1.62, 5.1, 8.96], [6.45, 2.62, 2.52], [5.78, 1.14, 1.8], [10.54, 5.67, 4.56], [9.78, 5.19, 1.19], [3.49, 3.88, 4.73], [2.42, 0.15, 10.14], [0.94, 5.0, 3.36], [2.89, 3.08, 9.34], [6.62, 4.74, 7.89], [9.59, 10.6, 2.53], [5.12, 2.74, 8.36], [5.88, 1.28, 3.61], [0.5, 10.64, 2.6], [3.68, 0.77, 9.17], [4.15, 5.1, 8.5], [8.42, 6.79, 8.58], [9.1, 4.07, 2.52], [1.52, 2.7, 2.67], [8.22, 9.26, 9.63], [0.62, 2.61, 1.16], [9.4, 6.76, 3.64], [8.23, 2.62, 2.45], [2.71, 7.16, 8.27], [8.76, 1.16, 3.47], [8.02, 10.47, 2.67], [0.36, 6.72, 3.29], [5.23, 8.4, 9.82], [5.66, 8.64, 7.07], [7.38, 2.13, 3.91], [10.32, 4.04, 3.87], [1.08, 1.29, 1.96], [7.14, 0.18, 1.25], [0.6, 5.72, 1.82], [4.97, 7.69, 8.33], [9.79, 9.43, 7.91], [0.87, 0.88, 5.14], [7.32, 0.38, 4.18], [5.65, 0.32, 7.69], [1.86, 10.14, 6.05], [0.03, 4.04, 2.12], [0.17, 7.13, 8.45], [8.94, 5.1, 4.02], [0.57, 1.57, 7.52], [10.32, 0.5, 4.01], [4.04, 9.21, 8.32], [7.19, 2.37, 7.09], [10.4, 0.72, 1.14], [8.68, 1.09, 1.68], [7.24, 1.95, 1.08], [8.56, 5.78, 2.39], [6.63, 7.4, 8.48], [2.44, 3.93, 3.39], [8.86, 8.13, 4.41]], "H": [[10.41, 3.12, 4.6], [8.03, 1.67, 6.61], [5.88, 3.67, 2.51], [7.45, 6.09, 2.07], [7.35, 2.98, 4.83], [4.9, 1.4, 4.27], [1.14, 9.55, 2.66], [3.82, 2.98, 5.45], [8.7, 4.05, 9.46], [5.66, 9.55, 2.91], [0.47, 2.66, 7.02], [0.03, 5.82, 5.72], [2.33, 0.59, 0.51], [4.72, 1.16, 1.25], [9.88, 7.8, 1.27], [4.69, 7.98, 2.61], [7.22, 2.49, 0.02], [3.23, 4.94, 5.51], [3.05, 10.17, 6.06]], "N": [[6.29, 9.97, 6.98], [9.24, 9.81, 6.62], [1.13, 9.12, 5.3], [6.22, 5.75, 5.29], [4.03, 6.54, 8.22], [1.35, 10.07, 9.72], [2.93, 4.45, 8.92], [1.05, 0.56, 6.53], [9.34, 10.01, 9.2], [7.84, 8.11, 8.79], [7.36, 3.84, 6.97], [5.95, 8.9, 10.75], [1.48, 6.47, 8.53], [2.72, 8.62, 8.24], [7.17, 6.05, 8.22], [7.59, 8.36, 5.05], [0.23, 1.51, 8.95], [0.52, 4.34, 9.45], [9.74, 6.38, 8.83], [3.96, 2.19, 9.04], [5.32, 4.22, 8.32], [0.19, 8.53, 8.07], [6.05, 1.77, 7.73], [4.45, 10.63, 8.38]], "Si": [[6.23, 7.46, 5.5], [3.71, 7.17, 3.37], [7.62, 10.0, 5.84], [10.59, 0.15, 9.99], [4.68, 5.36, 4.55], [7.57, 4.59, 5.41], [1.0, 2.77, 9.95], [1.61, 8.11, 3.97], [2.58, 5.43, 2.05], [10.16, 9.55, 5.15], [9.78, 4.96, 9.91]]}}, "density": {"method": "It's an input.", "g_per_cm3": 1.73}, "pressure": {"method": "The static pressure at that density, in r²SCAN+rVV10 by our DFT code.", "known_error": "It was within 1.5 GPa of VASP's in 19 films. It depends on the quench, and isn't a prediction of a deposited film's stress.", "gpa": -2.0}, "thermal_conductivity": {"method": "Calculated by the harmonic theory of Allen and Feldman, in r²SCAN+rVV10 without spin, by our plane-wave PAW DFT code. That relaxed the cell's atoms again at its volume, to 0.003 eV/Å, and found its force constants by perturbation theory, at 500 eV and the k-point (¼, ¼, ¼). They were interpolated to 4×4×4 wavevectors, with the long-ranged forces of the Born charges. A mode's diffusivity sums its couplings to the others by the heat flux, and we gave that sum's delta function a Gaussian's standard deviation of 2.1 meV, which is four spacings of the lower half of the modes. The modes have Bose–Einstein statistics, and the structure is frozen at every temperature. Anharmonicity, the long free paths of sound waves, any electrons' heat and a film's interfaces are left out.", "known_error": "It failed its check, and can read far too low. For 17 films of silicon nitride, silicon and carbon at room temperature, it gave a median 0.7 of the measured value, and 0.4 to 1.0 for eight in ten. It told them apart no better than one constant does. Hydrogenated silicon came out at a third of the measured value, and a bulk diamond-like carbon at under a tenth. Three carbon films read 0.8 to 1.5 at room temperature, and 0.4 to 0.9 at 100 K.", "at_300_k_w_per_m_k": 0.776, "along_x_y_and_z_at_300_k_w_per_m_k": [0.775, 1.02, 0.53], "by_temperature_w_per_m_k": {"100 K": 0.308, "150 K": 0.466, "200 K": 0.593, "250 K": 0.695, "300 K": 0.776, "400 K": 0.894, "500 K": 0.971, "600 K": 1.02}}, "dielectric_response": {"method": "Perturbation theory in r²SCAN+rVV10 by our DFT code, on a shifted 2×2×2 mesh, with the ions' part from the harmonic modes at Γ. One soft mode can dominate that part in a cell.", "known_error": "These weren't checked against measurements, and defect levels in a quenched cell's gap can inflate them. In 16 cells the electronic constant was a median 7% above that of a method in VASP, and the static one 11%.", "electronic_dielectric_constant": 5.45, "static_dielectric_constant": 7.81, "mean_born_charges_e": {"B": 0.63, "H": -0.36, "N": -2.24, "Si": 2.15}}, "run_times": ["r²SCAN+rVV10 relaxation, perturbation theory with a field and Allen–Feldman sums in our DFT code (113 atoms): 665 s on 16 vCPUs (AMD EPYC)."]}